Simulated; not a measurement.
{"formula": "Y2NBr3", "space_group": "C2/m", "property": "electric field gradients and quadrupole couplings", "method": {"name": "r²SCAN+rVV10", "program": "dft", "known_error": "In our tests on 74 crystals, 83 quadrupole couplings of various elements lay typically 10% from the measured ones, and within 25% four times in five, though small ones can be far off."}, "notes": ["The gradients are for atoms at rest. Vzz is the tensor's principal value of largest size. A coupling is the size of eQVzz/h, for the isotope's tabulated quadrupole moment Q (Stone, IAEA, INDC(NDS)-0833, 2021). A site's number counts its element's sites in the structure's order.", "The remaining notes are on the crystal's structure and ground state.", "The gap of a halide in r²SCAN+rVV10 is typically 25 to 35% too narrow, by our tests."], "caution": "Some of these results are doubtful; see the notes after them.", "structure": {"cell": {"a": 16.875, "b": 3.85, "c": 10.997, "beta": 121.34}, "sites": [["Y", "4i", 0.0806, 0, 0.4554], ["Y", "4i", 0.3661, 0, 0.2137], ["N", "4i", 0.0738, 0, 0.6539], ["Br", "4i", 0.1629, 0, 0.015], ["Br", "4i", 0.2752, 0, 0.3829], ["Br", "4i", 0.4517, 0, 0.761]], "relaxed_in": "r²SCAN+rVV10", "starting_structure": "a calculated one, made by putting other elements into a structure from the Materials Project or the Crystallography Open Database and relaxing it with the learned potential PET-OMat"}, "values": {"sites": {"Y1": {"Vzz_1e21_V_per_m2": 11.3, "asymmetry": 0.51}, "Y2": {"Vzz_1e21_V_per_m2": -9.26, "asymmetry": 0.87}, "N": {"Vzz_1e21_V_per_m2": 1.89, "asymmetry": 0.26, "isotope": "14N", "quadrupole_coupling_size_MHz": 0.932, "highest_NQR_line_MHz": 0.76}, "Br1": {"Vzz_1e21_V_per_m2": 5.05, "asymmetry": 0.9, "Vzz_axis": "at 32° to its shortest bond (to Y)", "isotope": "79Br", "quadrupole_coupling_size_MHz": 37.7, "highest_NQR_line_MHz": 21.2}, "Br2": {"Vzz_1e21_V_per_m2": 9.37, "asymmetry": 0.0, "Vzz_axis": "at 49° to its shortest bond (to Y)", "isotope": "79Br", "quadrupole_coupling_size_MHz": 69.9, "highest_NQR_line_MHz": 35.0}, "Br3": {"Vzz_1e21_V_per_m2": 8.74, "asymmetry": 0.16, "Vzz_axis": "at 47° to its shortest bond (to Y)", "isotope": "79Br", "quadrupole_coupling_size_MHz": 65.3, "highest_NQR_line_MHz": 32.8}}}, "ground_state": {"method": "r²SCAN+rVV10", "program": "dft", "energy_above_hull_meV_per_atom": 9, "magnetic_order": "none"}, "notes_on_the_results": {"notes": ["By Löwdin's projections, Br1's p orbital along the axis of Vzz holds 1.77 electrons, and the two across it 1.83 each on average; Br2's p orbital along the axis of Vzz holds 1.75 electrons, and the two across it 1.81 each on average; Br3's p orbital along the axis of Vzz holds 1.75 electrons, and the two across it 1.80 each on average. These counts move charge from anions to cations, so they compare only between sites with like neighbours, and to about 0.03 electron. In our tests an imbalance of under 0.2 electron followed the gradient poorly.", "Where the asymmetry is near 1, Vzz's sign and axis say little.", "The remaining notes are on the crystal's structure and ground state.", "The crystal lies 9 meV per atom above another structure of this formula, one built by analogy with a form of Gd₂NBr₃, in space group P-1."]}, "run_times": {"this_property": ["r²SCAN+rVV10 single point with electric field gradients (12 atoms, 144 k-points): 6 s on 16 vCPUs (AMD EPYC).", "r²SCAN+rVV10 single point (12 atoms, 144 k-points): 6 s on 16 vCPUs (AMD EPYC).", "Together these used 3.2 vCPU-minutes."]}}